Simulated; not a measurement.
{"formula": "Sc2Au2Ga", "space_group": "P4/mbm", "property": "relaxed structure and formation energy", "method": {"name": "r²SCAN", "program": "our DFT code", "known_error": "On alloys and other crystals with few anions or none in our tests, it missed measured formation enthalpies by 0.05 eV per atom and volumes by 1.5% on average. Its competing phases and elements may have used any of our builds. Put on one zero, their energies agreed within 0.13 meV per atom in nine of ten, but about one magnetic run in fifty ended in another state."}, "notes": ["A learned potential took the relaxation's first steps, and DFT finished it. No distortion of lower symmetry was looked for, except any that an order of spins or orbitals brings, so the crystal may be unstable against one.", "The values with spin–orbit coupling rest on a further run, with no atom moved. All the others leave it out. In our tests on six compounds, our DFT code and VASP differed by 0.01 eV per atom on average in the coupling's effect on the formation energy.", "The hull is built from a list of measured and predicted phases of these elements, in the same method. Most of those were relaxed by a learned potential and then loosely by DFT, which in a few left the potential's cell as it was.", "In our tests the cohesive energies of 22 transition metals missed by 0.4 eV per atom on average, and a compound carries its elements' errors in proportion.", "The states at the Fermi level are averaged over about 0.1 eV.", "The formation energy is relative to hcp Sc (ferromagnetic in r²SCAN, unlike the real metal; the moments lower that metal by about 40 meV per Sc atom), fcc Au and α-Ga.", "Our list of phases has no other structure of this formula, so none was compared."], "values": {"formation_energy_eV_per_atom": -0.741, "energy_above_hull_meV_per_atom": 86, "cohesive_energy_eV_per_atom": 4.29, "band_gap_eV": 0.0, "states_at_fermi_level_per_eV_per_atom": 0.56, "unenhanced_sommerfeld_coefficient_mJ_per_K2_per_mol_of_atoms": 1.32, "density_g_per_cm3": 9.48, "volume_Å3_per_atom": 19.39, "magnetic_order": "none", "formation_energy_with_spin_orbit_eV_per_atom": -0.774, "band_gap_with_spin_orbit_eV": 0.0, "states_at_fermi_level_with_spin_orbit_per_eV_per_atom": 0.56, "dimensions_of_bonding": 3, "is_polar": false, "nearest_neighbours_Å": {"Sc–Au": 2.73, "Au–Ga": 2.91}, "neighbours": {"Sc": "6 Au (2 at 2.73 and 4 at 2.85 Å), 4 Ga at 3.28 Å and 3 Sc (2 at 3.49 and 1 at 3.53 Å)", "Au": "6 Sc (2 at 2.73 and 4 at 2.85 Å), 1 Au at 2.81 Å and 2 Ga at 2.91 Å", "Ga": "4 Au at 2.91 Å and 8 Sc at 3.28 Å"}, "shortest_distances_of_other_pairs_Å": {"Ga–Ga": 3.49}, "lowest_mixture_of_other_formulas": [{"formula": "ScAuGa", "space_group": "Imm2", "share_of_atoms": 0.6, "formation_energy_eV_per_atom": -0.805, "structure_is_by_analogy": true}, {"formula": "ScAu", "space_group": "Cmcm", "share_of_atoms": 0.4, "formation_energy_eV_per_atom": -0.86, "structure_is_by_analogy": true}], "energy_above_that_mixture_meV_per_atom": 86}, "structure": {"cell": {"a": 7.451, "c": 3.493}, "sites": [["Sc", "4g", 0.1675, 0.6675, 0], ["Au", "4h", 0.3668, 0.8668, 0.5], ["Ga", "2b", 0, 0, 0.5]], "relaxed_in": "r²SCAN", "before_relaxation": {"source": "a calculated one from the Alexandria database", "space_group": "P4/mbm", "cell": {"a": 7.452, "c": 3.585}, "sites": [["Sc", "4g", 0.1672, 0.6672, 0], ["Au", "4h", 0.3659, 0.8659, 0.5], ["Ga", "2b", 0, 0, 0.5]]}}, "notes_on_the_results": {"notes": ["The ScAu in the mixture lies 5 meV per atom below a measured form, which is in space group Pm-3m (COD 1510291).", "No lower state came from starting with parallel or opposed spins."]}, "run_times": {"relaxation_and_ground_state": ["The learned potential PET-MAD, first guess at the structure, which DFT may not use (10 atoms): 12 s on 4 vCPUs (AMD EPYC).", "Our DFT code, r²SCAN single point, 9 runs (10 atoms): from 11 s (160 k-points, light settings) to 44 s (160 k-points, spin-polarised, light settings) on 4 vCPUs (Intel Xeon), summing to 3.3 min.", "Our DFT code, r²SCAN single point, 3 runs (20 atoms, 96 k-points, spin-polarised, light settings): 7 to 19 s each on 16 vCPUs, summing to 39 s.", "Our DFT code, r²SCAN relaxation (10 atoms, 192 k-points, 6 steps): 35 s on 4 vCPUs (Intel Xeon).", "Our DFT code, r²SCAN single point with band energies (10 atoms, 224 k-points, bands at 138 k-points): 6 s on 16 vCPUs (AMD EPYC).", "Our DFT code, r²SCAN single point with density of states (10 atoms, 108 k-points, 864-point k-mesh for the density of states): 27 s on 4 vCPUs (Intel Xeon).", "Our DFT code, r²SCAN+SOC single point with density of states (10 atoms, 108 k-points, 864-point k-mesh for the density of states): 19 s on 16 vCPUs (Intel Xeon).", "Together these used 35 vCPU-minutes."]}}